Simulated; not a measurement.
{"formula": "LaZrO2N", "space_group": "Pnma", "property": "band gap", "method": {"name": "HSE06, without phonons or spin–orbit coupling, but for the values that name the coupling", "program": "dft", "known_error": "In our tests on 150 semiconductors to which it gave 1 to 4 eV, HSE06 missed the measured gap by 0.3 eV on average, and was up to about 1 eV too narrow in ionic ones."}, "values": {"band_gap_eV": 2.84, "gap_type": "direct", "valence_top_at": "Γ", "conduction_bottom_at": "Γ", "least_direct_gap_eV": 2.84, "band_gap_with_spin_orbit_eV": 2.84}, "measured": ["Measured: band gap 2.8 eV."], "structure": {"cell": {"a": 5.777, "b": 8.49, "c": 5.742}, "sites": [["La", "4c", 0.0314, 0.25, 0.4888], ["Zr", "4a", 0, 0, 0], ["O", "8d", 0.1828, 0.5325, 0.3174], ["N", "4c", 0.4743, 0.25, 0.4267]], "relaxed_in": "r²SCAN", "starting_structure": "a calculated one from the Materials Project"}, "ground_state": {"method": "r²SCAN", "program": "dft", "energy_above_hull_meV_per_atom": 19, "band_gap_eV": 2.06, "magnetic_order": "none"}, "notes_on_the_results": {"notes": ["Spin–orbit coupling doesn't change the gap in r²SCAN on this structure, and so is taken not to change HSE06's."]}, "run_times": {"this_property": ["HSE06 single point with band energies (20 atoms, 32 k-points, bands at 1 k-point): 34 s on 16 vCPUs (AMD EPYC).", "r²SCAN+SOC single point with band energies (20 atoms, 36 k-points, with a search for the band edges over many further k-points): 21 s on 16 vCPUs (AMD EPYC).", "Together these used 15 vCPU-minutes.", "Of these, the runs added for a study of the band edges with spin–orbit coupling (methods run: r²SCAN+SOC) used 5.6 vCPU-minutes.", "A calculation may also rest on runs that weren't added for it."]}}